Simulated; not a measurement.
{"formula": "Sc2O3", "space_group": "Ia-3", "property": "point defect", "of": {"defect": "O vacancy"}, "method": {"name": "DD-RSH-CAM supercell at one k-point, with the atoms relaxed from where r²SCAN left them after a search in PBEsol, and corrected for its size, with r²SCAN's changes of energy in a larger supercell of 160 atoms", "program": "VASP 6.6.1, with our DFT code for the band gap and the permittivities, and pydefect 0.10.1 for the correction", "known_error": "Seven anion vacancies' levels were 0.2 eV from measured ones on average; those tests had no larger supercell and no relaxation in the hybrid."}, "notes": ["Charges from +2 to −2 were calculated, in a supercell of 80 atoms whose images lie 9.8 Å apart. There, at one mean-value k-point, away from Γ, VASP relaxed eleven defect structures with PBEsol, and then, with r²SCAN, the best at each charge that the defect held. A relaxation stops, often at its first step in the second functional, once it is predicted to gain under 4 meV more in the first or 8 meV in the second, and that gain is counted. One that runs out of steps may have up to 50 meV left. The size correction (after Kumagai and Oba) uses a static permittivity of 15.6.", "The remaining notes are on the crystal's structure and ground state.", "The gap in r²SCAN is typically 20 to 30% too narrow, by our tests."], "caution": "Some of these results are doubtful; see the notes after them.", "structure": {"cell": {"a": 9.836}, "sites": [["Sc", "8a", 0, 0, 0], ["Sc", "24d", 0.2859, 0, 0.25], ["O", "48e", 0.0955, 0.1415, 0.6312]], "relaxed_in": "r²SCAN", "starting_structure": "a measured one from the Crystallography Open Database"}, "values": {"host_band_gap_eV": 7.29, "stable_charges": [2, 1, 0, -1, -2], "transition_levels": [{"charges": "+2/+1", "above_valence_band_eV": 4.16, "below_conduction_band_eV": 3.12}, {"charges": "+1/0", "above_valence_band_eV": 5.09, "below_conduction_band_eV": 2.2}, {"charges": "0/-1", "above_valence_band_eV": 6.47, "below_conduction_band_eV": 0.81}, {"charges": "-1/-2", "above_valence_band_eV": 6.7, "below_conduction_band_eV": 0.59}], "capture_of_a_carrier": {"charge_before": 1, "captures": "hole", "zero_phonon_line_eV": 4.16, "relaxation_energy_eV": 1.23, "mean_phonon_energy_meV": 61, "huang_rhys_factor": 20.1, "classical_barrier_to_nonradiative_capture_eV": 1.75, "emission_peak_if_radiative_eV": 2.93, "emission_width_at_300_K_eV": 0.71}}, "ground_state": {"method": "r²SCAN", "program": "our DFT code", "energy_above_hull_meV_per_atom": 0, "magnetic_order": "none"}, "notes_on_the_results": {"notes": ["VASP then relaxed the perfect cell and five of the defect's structures in DD-RSH-CAM, on the same lattice. The perfect cell's atoms moved by up to 0.02 Å, which gained 0.05 eV, and the defect's structures were given the same moves beforehand. The valence-band top is the perfect cell's highest level, moved by r²SCAN's step from its k-point to the true top. The gap of 7.29 eV is DD-RSH-CAM's by our DFT code on r²SCAN's structure, plus the 0.05 eV by which relaxing widened it at the cell's k-point. DD-RSH-CAM's share of exact exchange falls from 100% at short range to 24% at long range, which is the inverse of the crystal's electronic permittivity, and is half way between at 0.3 Å.", "With r²SCAN, VASP also relaxed the states that are stable or nearly so in a larger supercell, of 160 atoms whose images lie 13.9 Å apart, and corrected them likewise. That changed their energies by +0.03 eV at +2, −0.01 eV at +1, 0.00 eV at 0, +0.03 eV at −1 and −0.01 eV at −2. DD-RSH-CAM wasn't run in that cell, and its energies at those charges are given the same changes.", "As the Fermi level rises through the gap, the defect's charge goes from +2 to +1, then 0, then −1, then −2. (+2/+1) lies 4.16 eV above the valence-band top and 3.12 eV below the conduction-band bottom. (+1/0) lies 5.09 eV above the valence-band top and 2.20 eV below the conduction-band bottom. (0/−1) lies 6.47 eV above the valence-band top and 0.81 eV below the conduction-band bottom. (−1/−2) lies 6.70 eV above the valence-band top and 0.59 eV below the conduction-band bottom.", "Counting from the valence-band top, the study from r²SCAN's energies, in HSE06's gap of 5.7 eV, has (+2/+1) at 3.26 eV; (+1/0) at 4.10 eV; (0/−1) at 5.21 eV; (−1/−2) at 5.55 eV. That puts (+2/+1) 2.44 eV, (+1/0) 1.60 eV, (0/−1) 0.49 eV and (−1/−2) 0.14 eV below HSE06's conduction-band bottom.", "At a charge of +2, its 4 nearest Sc (at first 2.08 to 2.15 Å away) move about 0.25 Å outwards. At a charge of +1, with one unpaired electron and 71% of the atoms' spin on four Sc, its 4 nearest Sc (at first 2.08 to 2.15 Å away) move about 0.1 Å outwards. At a charge of 0, its 4 nearest Sc (at first 2.08 to 2.15 Å away) move about 0.05 Å outwards. At a charge of −1, with one unpaired electron and 44% of the atoms' spin on one Sc, its 4 nearest Sc (at first 2.08 to 2.15 Å away) move by under 0.05 Å on average. At a charge of −2, its 4 nearest Sc (at first 2.08 to 2.15 Å away) move about 0.05 Å inwards.", "The defect's own relaxation in DD-RSH-CAM gained 0.01 eV at +2, 0.04 eV at +1, 0.01 eV at 0, 0.04 eV at −1 and 0.34 eV at −2.", "At a charge of +1 the defect can capture a hole from the valence-band top, which frees 4.16 eV. The atoms then move, by 2.0 amu^½ Å in mass-weighted distance, and give 1.23 eV to phonons, so the emission peaks at 2.93 eV. Of that relaxation, 0.36 eV is the correction for the cell's size, mostly for the ions' polarisation beyond it. The motion and its forces are only those within the cell. By the forces that set off that motion, the phonons' mean energy is 61 meV, and so the Huang–Rhys factor is 20. That makes the band 0.65 eV wide at half its height in the cold, and 0.71 eV at 300 K. The two states' parabolas cross 1.8 eV up, which is the classical barrier to capture without light. Any error in DD-RSH-CAM's gap passes into these energies. Stiff modes rule the phonons' mean energy, so the Huang–Rhys factor is a lower bound. This hybrid's light wasn't checked against measurement.", "The charge −1 is stable by only 0.12 eV, which is within this method's error, so it may not be stable at all. In our tests on nine oxides of Zn, Cd or main-group metals, DD-RSH-CAM's gap was always wider than the measured one, by 0.7 eV on average. So this gap may be too wide, and levels may lie nearer one edge or both than is given.", "The remaining notes are on the crystal's structure and ground state.", "Only estimates put some other structures of this formula higher, so one may still be lower. They rest partly on a stored DFT result in ABINIT's r²SCAN, shifted by a fit to the scale of our DFT code's r²SCAN, and partly on a structure that a learned potential relaxed, and DFT didn't."]}, "run_times": {"this_property": ["Our DFT code, r²SCAN DFPT permittivity and Born charges with their ground state (40 atoms, 3×3×3 k-mesh, further k-points of its own for the field's response): 35 s on 16 vCPUs (AMD EPYC).", "Our DFT code, RPA@r²SCAN dielectric matrix at one q-point with its ground state (40 atoms, 1 k-point, 1,985 empty bands, 150 eV screening cutoff): 77 s on 16 vCPUs (Intel Xeon).", "Our DFT code, DD-RSH-CAM single point (40 atoms, 3×3×3 k-mesh): 1.9 min on 16 vCPUs (AMD EPYC).", "Our DFT code, DD-RSH-CAM's screened stand-in single point with band energies (40 atoms, 3×3×3 k-mesh, bands at 3 k-points): 4.7 min on 16 vCPUs (Intel Xeon).", "Our DFT code, r²SCAN single point (40 atoms, 3×3×3 k-mesh): 9 s on 4 vCPUs (AMD EPYC).", "Our DFT code, HSE06 single point with band energies (40 atoms, 3×3×3 k-mesh, bands at 3 k-points): 2.1 min on 16 vCPUs (AMD EPYC).", "Our DFT code, r²SCAN single point with band energies (40 atoms, 4×4×4 k-mesh, bands at 4 k-points): 6 s on 16 vCPUs (AMD EPYC).", "Our DFT code, r²SCAN DFPT Γ-point phonons, permittivity and Born charges with their ground state (40 atoms, 3×3×3 k-mesh, further k-points of its own for the field's response): 77 s on 16 vCPUs (AMD EPYC).", "pydefect, finite-size charge corrections, 23 runs: 2 to 3 s each on 4 vCPUs, summing to 51 s.", "Its runs, timed or not, include those on the perfect crystal, and the semilocal search for the defect's structures."]}}